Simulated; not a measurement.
{"formula": "SrMn2O6", "space_group": "P-31m", "property": "band gap", "method": {"name": "HSE06, without phonons or spin–orbit coupling", "program": "The DFT code, with its own PAW data", "known_error": "In our tests on 44 magnetic insulators of 3d metals, HSE06 missed the measured gap, mostly an edge of absorption, by 0.7 eV on average, and was usually too wide."}, "notes": ["HSE06 can hold up moments and open a false gap in a compound that is really a metal, as many with one d electron or a mixed valence are.", "The remaining notes are on the crystal's structure and ground state.", "r²SCAN+U can choose the wrong magnetic order, or give one to a crystal that really has none."], "caution": "The crystal's structure or ground state is in some doubt; see the notes after the results.", "values": {"band_gap_eV": 0.61, "gap_type": null, "least_direct_gap_eV": null, "sizes_of_the_largest_moments_within_atomic_spheres_μB": {"Mn": 2.54, "O": 0.6}}, "structure": {"cell": {"a": 4.909, "c": 5.413}, "sites": [["Sr", "1a", 0, 0, 0], ["Mn", "2d", "1/3", "2/3", 0.5], ["O", "6k", 0.3866, 0, 0.3046]], "relaxed_in": "r²SCAN+U (U = 1.7 eV on Mn)", "starting_structure": "a calculated one from the Open Quantum Materials Database"}, "ground_state": {"method": "r²SCAN+U", "program": "dft", "energy_above_hull_meV_per_atom": 164, "band_gap_eV": 0.0, "magnetic_order": "ferromagnetic"}, "notes_on_the_results": {"notes": ["By itself the majority spin has a gap of 0.61 eV, and the minority spin one of 4.33.", "The band edges were sought over the whole zone, but the least direct gap wasn't.", "HSE06's state is the lowest that the DFT code found in a search among other orbitals, spin states and valences, in the ground state's cell and magnetic order.", "It lies 14 meV per atom below the state that HSE06 reaches without a search, which has no gap.", "Atoms of O whose moments are alike in size in r²SCAN+U, at about 0.20 μB, have from 0.04 to 0.60 μB in it.", "Its electrons have less symmetry than the structure, which wasn't relaxed in that state.", "A distortion would probably widen the gap.", "The search can miss a lower state, and doesn't try orders of the charges or orbitals that need a larger cell.", "The gap is from a k-mesh of 180 points, and changes by under 1% on one of 448.", "The structure was relaxed as a metal's, since r²SCAN+U leaves it no gap.", "The remaining notes are on the crystal's structure and ground state.", "The gap depends on the magnetic order: on the k-points of the final runs in r²SCAN+U, an order with opposed spins at +5.9 meV per Mn has a gap of about 0.6 eV, where the given order has none.", "The Mn ions lie on a symmetry axis and, by a rough count from the net moment, may have their d level partly filled, and no run started from a Jahn–Teller distortion that alternates from ion to ion. So r²SCAN+U could have missed a gap that needs such a distortion, or an order of the orbitals or charges.", "The crystal comes out as a metal with its U, which suits insulators: a U favours moments, and an order of charges or orbitals that would open a gap can be missed."]}, "run_times": {"this_property": ["HSE06 single point (9 atoms, 180 k-points, spin-polarised): 52 s on 16 vCPUs (Intel Xeon).", "HSE06 search for a lower state of the electrons (9 atoms, 180 k-points, spin-polarised): 9.6 min on 16 vCPUs (Intel Xeon).", "HSE06 single point with a search for the band edges (9 atoms, 180 k-points, spin-polarised): 2.5 min on 16 vCPUs (Intel Xeon).", "HSE06 single point with a search for the band edges, on a denser k-mesh (9 atoms, 448 k-points, spin-polarised): 4.7 min on 16 vCPUs (Intel Xeon).", "Together these used 4.7 vCPU-hours."]}}